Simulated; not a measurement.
{"formula": "Sc3Hf2In3", "space_group": "Immm", "property": "magnetic ground state among collinear orders", "method": {"name": "r²SCAN", "program": "dft", "known_error": "On metals with no moment on V to Ni or in an f shell in our tests, it told rightly whether a magnet has a net moment or is an antiferromagnet in 4 of 7, gave moments to 7 of 18 that have no magnetic order, and made weak magnets' moments several times too large. Its competing phases and elements may have used any of our builds. Put on one zero, their energies agreed within 0.13 meV per atom in nine of ten, but about one magnetic run in fifty ended in another state."}, "notes": ["The moments are spins alone, and a site's is that within a sphere whose radius is about 0.4 of its atom's shortest bond.", "A label such as Sc1 counts that element's sites, in the structure's order.", "The values with spin–orbit coupling rest on a further run, with no atom moved and the spins started along c. All the others leave it out."], "caution": "Some of these results are doubtful; see the notes after them.", "values": {"magnetic_order": "antiferromagnetic", "kind_of_order_is_decided_in_this_method": true, "net_moment_μB_per_formula_unit": 0.0, "site_moments_μB": {"Sc1": [0.04, -0.04], "Hf": [0.23, -0.23]}, "with_spin_orbit": {"sizes_of_spin_moments_μB": {"Hf": 0.23}}, "without_it_on_the_same_k_points": {"sizes_of_spin_moments_μB": {"Hf": 0.24}}, "list_of_orders": [{"order": "the ground state's order (spins opposed in half of the Hf–Hf pairs at 3.05 Å and none at 10.23 Å)", "energy_meV_per_magnetic_atom": -3.1}, {"order": "spins opposed in half of the Hf–Hf pairs at 3.05 Å and all at 10.23 Å", "energy_meV_per_magnetic_atom": -2.5}, {"order": "no moments", "energy_meV_per_magnetic_atom": 0}]}, "structure": {"cell": {"a": 3.491, "b": 4.995, "c": 20.549}, "sites": [["Sc", "2a", 0, 0, 0], ["Sc", "4j", 0.5, 0, 0.3742], ["Hf", "4i", 0, 0, 0.2483], ["In", "2c", 0.5, 0.5, 0], ["In", "4j", 0.5, 0, 0.128]], "relaxed_in": "r²SCAN", "starting_structure": "a calculated one from the Alexandria database"}, "ground_state": {"method": "r²SCAN", "program": "dft", "energy_above_hull_meV_per_atom": 62}, "notes_on_the_results": {"notes": ["By their coarse meshes of k-points, the list's energies can be several meV off.", "Spins are opposed in half of the Hf–Hf pairs at 3.05 Å and in all at 3.49 Å. The spins form (101) layers 1.7 Å apart, two up and two down. Only some starts reach its moments, and DFT often gives such a metal moments that the real one lacks, so this one's may not be real.", "This is the lowest state found from 12 collinear starts. The list's distances and energies, per Hf, are from rougher runs with fewer k-points, on the structure relaxed from parallel spins. With the two compared states relaxed and with the full k-points, this state lies 4.9 meV per Hf below the state without moments."]}}